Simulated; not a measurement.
{"property": "XPS core-level shifts at a defect", "host": "litharge-type SnO", "formula": "SnO", "space_group": "P4/nmm", "defect": "Y on a site of Sn next to Y on a site of Sn", "symbol": "Y_Sn–Y_Sn(0)", "charge": 0, "series": ["Core-level shifts of Y in litharge-type SnO", "Core-level shifts of the host's atoms around a guest on a site of Sn next to Y on a site of Sn in litharge-type SnO"], "method": "Every value is calculated by DFT, and not measured, in the plane-wave PAW program VASP 6.6.1. The cell has 120 sites, on a lattice from r²SCAN in our DFT code, with one mean-value k-point, a cutoff of 410 eV and the PAW files O, Sn_d and Y_sv. The start is the lowest state of this charge in an earlier search of many sites, shapes and spins, in r²SCAN and HSE06. Its relaxation is in the meta-GGA r²SCAN, as a closed shell. That state's bonds, charges and core levels are used to choose at most three atoms, within 5.5 Å of the defect. On that structure, r²SCAN, the screened hybrid HSE06 and the GGA PBEsol give each one's binding energy as the difference of two total energies (ΔSCF), without and with a whole core hole. Its electron leaves the cell, the valence electrons relax, and the atoms and the other core electrons are held. The hole has no spin, and there is no spin–orbit coupling. Such an energy holds a constant of the PAW file, so only its shift is given, from a reference in the same supercell. Our own code aligns each cell with the perfect one by its far atoms' core levels, and takes out the potential of a charged defect's images, as Kumagai and Oba's point charges (Phys. Rev. B 89, 195205) in the crystal's calculated static permittivity. Bader charges are from critic2, with the smooth valence density summed in the whole density's basins, so they can differ from all-electron ones. The warm-ups start from neutral atoms' density, which in a charged cell draws a harmless warning from VASP's mixer (BRMIX).", "definitions": "A positive shift is to a higher binding energy. It's that between two peaks of one sample, with one Fermi level, in the limit of few defects. A defect that moves the Fermi level also moves all the peaks together, which isn't counted. A charged defect's own potential is counted, with no screening by free carriers or by a nearby defect of the other sign. The initial-state part is from the Kohn–Sham core level in the ground state, and the screening part is the rest, which is negative where the electrons screen the hole better than at the reference. The final state is the one that an SCF with a closed shell reached, and there are no satellites, widths or intensities. Few atoms lie beside a dilute defect, so a shift doesn't show that its peak could be seen. A small v is a vacancy.", "lab_check": "This method missed its lab check, whose mark was a mean miss of 25%. On 36 shifts of a host's atom with one or two known bonds changed, r²SCAN's mean miss was 0.63 eV, or 56% of the measured shifts' mean size (59% in HSE06 and 52% in PBEsol). Of the 34 that were measured at 0.3 eV or more, it gave 33 the right sign and 1 almost no shift, but it gave the smaller shift of Si–H in silicon the wrong sign. All are lines of O, C, Si, Ge or As, so no metal's line was checked, and none was measured at a lone defect in a bulk crystal. They are of the same bond at a surface, at an interface or in a film, where its strain, screening and charge differ. Our shift was too large in 13 of the 14 where our defect was charged (mostly O–H), and too small in 15 of the 22 where it was neutral. On 6 shifts between two forms of a guest, mostly in heavily doped or implanted samples, r²SCAN's mean miss was 2.55 eV (89%), with every sign right. Most of that miss is from two shifts in SiO₂ between forms of opposite charge, which it made about 2.5 times too large.", "known_error": "In our tests in r²SCAN, a cell about twice as large moved 35 shifts at 16 charged defects by a mean 0.02 eV (1.5% of their mean size) and at most 0.08, and 12 shifts at 6 neutral ones by a mean 0.04 eV (6%) and at most 0.15, at a deep defect in silicon. A cutoff of 600 eV with harder PAW files for the light elements moved 20 shifts by a mean 0.01 eV (0.7%). Like atoms' core levels in the perfect cells differ by up to 0.04 eV, and mostly by under 0.01, so a shift of under 0.1 eV means little. Searching 61 defects again, with three times the random moves, found a lower state at 7 of their 183 stable charges (4%).", "lines": [{"line": "Y 3d", "atom": "Y2", "which": "the defect's own Y", "neighbours_in_r²SCAN": "5 O at 2.10 to 2.26 Å", "Bader_charge_in_r²SCAN_e": 2.17, "against": "the line of Y_Sn(+1) in the same crystal", "note": "With the hole in the reference the lowest empty level lies only 0.12 eV in r²SCAN and 0.10 eV in PBEsol above the highest filled one, at this k-point. So some charge may have fallen towards that hole, or another final state may lie close by, and this shift is less sure.", "shift_eV": {"r²SCAN": -0.92, "HSE06": -0.96, "PBEsol": -0.85}, "agreement_between_methods": "The three methods agree on the sign. They span 0.11 eV, or 12% of their mean size.", "parts_in_r²SCAN_eV": {"initial_state": -1.32, "screening": 0.4}, "alignment_and_images_included_in_r²SCAN_eV": -0.22, "reference_sites_in_r²SCAN": [{"neighbours": "4 O at 2.20 to 2.21 Å", "Bader_charge_e": 2.12}]}, {"line": "Y 3d", "atom": "Y3", "which": "the defect's own Y", "neighbours_in_r²SCAN": "5 O at 2.17 to 2.28 Å", "Bader_charge_in_r²SCAN_e": 2.17, "against": "the line of Y_Sn(+1) in the same crystal", "note": "With the hole in the reference the lowest empty level lies only 0.12 eV in r²SCAN and 0.10 eV in PBEsol above the highest filled one, at this k-point. So some charge may have fallen towards that hole, or another final state may lie close by, and this shift is less sure.", "shift_eV": {"r²SCAN": -0.59, "HSE06": -0.61, "PBEsol": -0.54}, "agreement_between_methods": "The three methods agree on the sign. They span 0.07 eV, or 12% of their mean size.", "parts_in_r²SCAN_eV": {"initial_state": -0.84, "screening": 0.25}, "alignment_and_images_included_in_r²SCAN_eV": -0.22, "reference_sites_in_r²SCAN": [{"neighbours": "4 O at 2.20 to 2.21 Å", "Bader_charge_e": 2.12}]}, {"line": "O 1s", "atom": "O1", "which": "part of the defect itself, on no site of O's own or sharing one", "neighbours_in_r²SCAN": "2 Y at 2.10 to 2.17 Å, 1 Sn at 2.31 Å and 1 O at 2.70 Å", "Bader_charge_in_r²SCAN_e": -1.42, "against": "the line of O in the perfect crystal", "shift_eV": {"r²SCAN": -0.73, "HSE06": -0.74, "PBEsol": -0.68}, "agreement_between_methods": "The three methods agree on the sign. They span 0.06 eV, or 8% of their mean size.", "parts_in_r²SCAN_eV": {"initial_state": -0.99, "screening": 0.26}, "alignment_and_images_included_in_r²SCAN_eV": -0.1, "reference_sites_in_r²SCAN": [{"neighbours": "4 Sn at 2.23 Å", "Bader_charge_e": -1.32}]}], "structure_in_r²SCAN": {"shape": "One O lies between the sites, with 2 Y at 2.10 to 2.17 Å, 1 Sn at 2.31 Å and 2 O at 2.70 to 2.98 Å. One Y lies on a 4-fold site of Sn, with 5 O at 2.10 to 2.26 Å. One Y lies on a 4-fold site of Sn, with 5 O at 2.17 to 2.28 Å. A 4-fold site of O is empty, 4.20 Å from the O, 5.88 Å from the Y and 4.23 Å from the Y.", "largest_force_eV_per_Å": 0.03, "triplet_above_the_closed_shell_at_this_structure_and_k_point_eV": 0.89, "nearest_and_most_shifted_atoms": {"columns": "atom, x, y and z (Å from the defect's middle), Bader charge (e), and initial-state shift (eV; O 1s, Sn 3d and Y 3d) from its own site in the perfect crystal, or for one of the defect's own atoms from its reference", "rows": ["O1 -0.209 -0.745 -0.371 -1.42 -0.99", "Y2 0.003 -1.650 -2.249 +2.17 -1.32", "Y3 -1.721 0.239 0.826 +2.17 -0.84", "Sn4 1.939 3.988 0.720 +0.88 -0.12", "Sn5 3.746 2.172 2.924 +0.94 -0.06", "Sn6 0.137 2.332 3.034 +0.96 -0.05", "O7 -1.949 -1.651 -3.301 -1.35 -0.11", "O8 -1.808 -1.664 1.965 -1.34 -0.11", "O9 1.992 -1.661 -3.249 -1.36 -0.13", "O10 0.023 0.320 -3.307 -1.34 -0.13", "O11 -1.850 2.246 1.809 -1.36 -0.26", "O12 0.163 0.396 2.049 -1.34 -0.10", "O13 -0.003 -3.689 -3.222 -1.36 -0.12", "O14 -3.801 0.226 1.765 -1.36 -0.17", "Sn15 1.705 0.158 0.545 +1.24 -0.08", "O16 3.848 0.265 1.856 -1.31 -0.16", "Sn17 -3.712 2.136 -2.028 +1.29 +0.15"]}, "references": {"Y_Sn(+1)": "One Y lies on a 4-fold site of Sn, with 4 O at 2.20 to 2.21 Å."}, "primitive_cell_Å": ["3.8079 0.0000 0.0000", "0.0000 3.8079 0.0000", "0.0000 0.0000 4.9387"], "supercell_matrix": [[-1, -2, 2], [2, 1, 2], [-2, 3, 0]], "nearest_image_Å": 13}, "run_times": ["r²SCAN relaxation in VASP, with core levels and a triplet's single point, 2 runs (120 atoms): 680 to 1,127 s each on 16 vCPUs (AMD EPYC, Intel Xeon).", "r²SCAN relaxation of the perfect cell in VASP, with core levels (120 atoms): 358 s on 16 vCPUs (Intel Xeon).", "r²SCAN single point in VASP, and its Bader charges in critic2, 3 runs (120 atoms): 261 to 309 s each on 16 vCPUs (AMD EPYC, Intel Xeon).", "r²SCAN single points without a core hole and with each, in VASP, from a semilocal warm-up, 3 runs (120 atoms): 1,146 to 1,873 s each on 16 vCPUs (AMD EPYC, Intel Xeon).", "HSE06 single point without a core hole, in VASP, from a semilocal warm-up, 3 runs (120 atoms): 1,122 to 1,839 s each on 16 vCPUs (AMD EPYC, Intel Xeon).", "HSE06 single point with a core hole, in VASP, from a semilocal warm-up, 5 runs (120 atoms): 1,375 to 2,507 s each on 16 vCPUs (AMD EPYC, Intel Xeon).", "PBEsol single points without a core hole and with each, in VASP, from a semilocal warm-up, 3 runs (120 atoms): 269 to 1,185 s each on 16 vCPUs (AMD EPYC, Intel Xeon).", "PBEsol single point without a core hole, in VASP, from a semilocal warm-up (120 atoms): 191 s on 16 vCPUs (AMD EPYC)."]}